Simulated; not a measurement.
{"formula": "FeCo14Ni", "space_group": "Amm2", "property": "plasma frequency and Fermi velocity", "method": {"name": "r²SCAN", "program": "The DFT code and BoltzTraP2 26.3.1", "known_error": "In our tests on 28 metals, its plasma frequencies missed the measured ones by 13% in the median and were mostly too high, most of all in the magnets Fe and FeSn, at 1.7 and 2.6 times the measured."}, "notes": ["BoltzTraP2 interpolated the bands from 3848 irreducible k-points. The sums over the Fermi surface are at 300 K, without spin–orbit coupling. The plasma frequency is Drude's, unscreened. All electrons are taken to have one mean free path λ, which isn't calculated. Correlations that make electrons heavier are left out.", "These are the figures of the magnetic order that is given, and can change much with that order.", "The remaining notes are on the crystal's structure and ground state.", "r²SCAN puts the magnetic metals Cr, Fe and Co too low in energy beside many of their compounds, so one that has been made can seem unstable, most of all where that element is among its competing phases.", "r²SCAN can give a metal moments that are too large, or that the real one lacks, and can choose the wrong order."], "values": {"plasma_frequency_eV": 6.14, "rms_fermi_velocity_1e5_m_per_s": 5.23, "resistivity_times_mean_free_path_1e-16_ohm_m2": 10.3, "lowest_plasma_frequency_eV": 6.07, "highest_plasma_frequency_eV": 6.26, "resistivity_times_mean_free_path_along_best_axis_1e-16_ohm_m2": 9.9, "resistivity_times_mean_free_path_along_worst_axis_1e-16_ohm_m2": 10.6, "spin_polarisation_of_current_percent": 82}, "structure": {"cell": {"a": 8.103, "b": 4.955, "c": 8.589}, "sites": [["Fe", "2a", 0, 0, 0], ["Co", "2b", 0.5, 0, 0.1672], ["Co", "2b", 0.5, 0, 0.6679], ["Co", "4c", 0.2434, 0, 0.3345], ["Co", "4c", 0.2568, 0, 0.8336], ["Co", "4d", 0, 0.2498, 0.2498], ["Co", "4e", 0.5, 0.2495, 0.9173], ["Co", "8f", 0.2521, 0.2452, 0.585], ["Ni", "2a", 0, 0, 0.5013]], "relaxed_in": "r²SCAN", "starting_structure": "a calculated one from the Alexandria database"}, "ground_state": {"method": "r²SCAN", "program": "dft", "energy_above_hull_meV_per_atom": 39, "magnetic_order": "ferromagnetic"}, "notes_on_the_results": {"notes": ["The plasma frequency is 6.26 eV along c, 6.08 along b and 6.07 along a, with a root mean square of 6.14.", "The resistivity times λ is 9.90 × 10⁻¹⁶ Ω m² along c, 10.5 along b and 10.6 along a, with a harmonic mean of 10.3.", "The mean plasma frequency is 5.85 eV for the majority spin and 1.85 eV for the minority spin, which add in squares. In these sums the two spins have 0.13 and 0.44 states per eV and atom, with root-mean-square velocities of 10.3 and 1.80 × 10⁵ m/s. With one relaxation time, the current's spin polarisation is 82%, in favour of the majority spin."]}, "run_times": {"this_property": ["r²SCAN single point with band energies, 35 runs (16 atoms, 1,296 k-points, spin-polarised): from 65 s (bands at 90 k-points) to 5.5 min (bands at 241 k-points) on 16 vCPUs, summing to 79 min.", "BoltzTraP2, band interpolation and Boltzmann transport, 4 runs (16 atoms, 24 bands): from 39 s (207 irreducible k-points) to 59 s (1,379 irreducible k-points) on 4 vCPUs (AMD EPYC), summing to 3.0 min.", "BoltzTraP2, band interpolation and Boltzmann transport (16 atoms, 24 bands, 3,848 irreducible k-points): 95 s on 32 vCPUs (AMD EPYC).", "Together these used 22 vCPU-hours."]}}